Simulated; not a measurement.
{"formula": "ScVO2(SeO3)2", "space_group": "P2_1/c", "property": "large polarons", "method": {"name": "r²SCAN, by Fröhlich's model and Feynman's solution of it, from the band masses, the Born charges and the vibrations at Γ", "program": "dft", "known_error": "In our tests on six simple semiconductors and halides, the electrons' coupling lay within 20% of the value that follows from measurements in five (listed by Devreese, arXiv:cond-mat/0004497) and was half of it in CuCl (whose measured phonon we took from memory), and holes, edges of d or f bands and compounds of Pb, Bi or Po weren't tested."}, "notes": ["Spin–orbit coupling is left out. Where an edge is made of the levels of Se, other than s levels, it can change that carrier's mass severalfold, and the other values change with the mass.", "Masses are in electron masses, at the polar phonons' energy from each band edge, and α is the Fröhlich coupling. The model leaves out short-range forces, which can trap a carrier whatever its α.", "Here k is in the reciprocal vectors of the cell that is given.", "The remaining notes are on the crystal's structure and ground state.", "A real form can lie above another if it is made at high pressure or temperature. DFT can also misrank two forms, as r²SCAN puts rutile above anatase, and hcp Co above bcc.", "In our tests on thirteen oxides of pentavalent V, the gap in r²SCAN was from 13% narrower than the measured one to 30% wider, and more often wider."], "caution": "The crystal's structure or ground state is in some doubt; see the notes after the results.", "structure": {"cell": {"a": 6.621, "b": 15.919, "c": 6.683, "beta": 92.87}, "sites": [["Sc", "4e", 0.0584, 0.1983, 0.3555], ["V", "4e", 0.3314, 0.0166, 0.3152], ["Se", "4e", 0.0417, 0.1049, 0.851], ["Se", "4e", 0.4338, 0.684, 0.9731], ["O", "4e", 0.0247, 0.1766, 0.0361], ["O", "4e", 0.07, 0.1818, 0.6776], ["O", "4e", 0.1205, 0.0688, 0.3676], ["O", "4e", 0.2088, 0.5809, 0.6926], ["O", "4e", 0.2511, 0.6836, 0.1374], ["O", "4e", 0.37, 0.2177, 0.3828], ["O", "4e", 0.4242, 0.0618, 0.1301], ["O", "4e", 0.4956, 0.5723, 0.9694]], "relaxed_in": "r²SCAN", "starting_structure": "a measured one from the Crystallography Open Database"}, "values": {"electron_frohlich_coupling": 8.46, "electron_polaron_binding_meV": null, "electron_polaron_mass_m_e": null, "hole_frohlich_coupling": 4.16, "hole_polaron_binding_meV": 290, "hole_polaron_mass_m_e": 9.8, "mean_longitudinal_polar_phonon_meV": 65}, "ground_state": {"method": "r²SCAN", "program": "dft", "energy_above_hull_meV_per_atom": 7, "magnetic_order": "none"}, "notes_on_the_results": {"notes": ["ε∞ is 3.58 and ε₀ is 8.83, and 1/ε∞ − 1/ε₀, as a mean over directions, is 0.165. The longitudinal polar modes that screen most lie between 35 and 114 meV. One mean stands for them only roughly.", "Electrons, at a point near k = (0.31, 0, 0.22): the conductivity mass is 22, and α uses ⟨√m⟩² = 11. Summed over the polar modes, α is 8.46, and with a mean phonon of 65 meV the length √(ħ/2mω) is 2.3 Å. The polaron is bound by 681 meV, and its mass is 1200. With the band's anisotropy, the coupling adds to the polaron's mass, to first order, as α = 9.93 would in a round band. By direction and band, the masses run from about 4.4 to 31 or more, so one mass stands for them only roughly. The polaron's binding and mass count as no value, since so strongly coupled a carrier may well trap itself and hop, which a large polaron's model doesn't describe. Many carriers would lie further from the edge than the band was followed, so the conductivity mass and the polaron's mass are rough.", "Holes, at the zone-boundary point k = (0.5, 0, 0): the conductivity mass is 3.2, and α uses ⟨√m⟩² = 2.8. Summed over the polar modes, α is 4.16, and with a mean phonon of 66 meV the length √(ħ/2mω) is 4.5 Å. The polaron is bound by 290 meV, and its mass is 9.8. With the band's anisotropy, the coupling adds to the polaron's mass, to first order, as α = 4.65 would in a round band. By direction and band, the masses run from about 1.6 to 7.1 or more, so one mass stands for them only roughly. So heavy a carrier, with so short a length, may really be a small polaron, which this model doesn't describe. The band is no ellipsoid, and by a rough estimate its warping could change the polaron's mass by a tenth to a fifth.", "Each band within 0.12 eV of an edge is calculated out to 0.4 Å⁻¹ from it, and interpolated smoothly between the calculated directions. The conductivity mass is from the carriers' mean squared speed in those bands, by Boltzmann's weights. Their kT is set to two fifths of the phonons' energy, so that a parabolic band's current would be carried at that energy.", "For the coupling and the range of masses, a band is taken as a parabola in each direction, which understates α and the polaron's mass where it flattens further out. Where it doesn't reach the phonons' energy, the parabola is fitted where it comes nearest to that, and is rough. In the coupling, a split-off band counts by its Boltzmann factor at 300 K, or is left out if it's over 0.04 eV away and flat in some direction. A polaron's mass is the conductivity mass times the factor that Feynman's whole solution gives for the ellipsoid that best fits its band.", "The remaining notes are on the crystal's structure and ground state.", "The crystal lies 7 meV per atom above another structure of this formula, a measured one (COD 4336278) in space group P2_1/c too but with its atoms arranged differently."]}, "run_times": {"this_property": ["r²SCAN DFPT Γ-point phonons, permittivity and Born charges with their ground state (48 atoms, 24 k-points, further k-points of its own for the field's response): 5.2 min on 16 vCPUs (AMD EPYC).", "r²SCAN single point with band energies, 2 runs (48 atoms, 16 k-points): 52 s (bands at 105 k-points) and 1.9 min (bands at 196 k-points) on 16 vCPUs (AMD EPYC).", "Together these used 2.1 vCPU-hours."]}}